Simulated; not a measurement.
{"formula": "CaBiVO5", "space_group": "P2_1/c", "property": "Bader charges", "method": {"name": "r²SCAN, with Bader's analysis of the density", "program": "our DFT code", "known_error": "In our tests on over 100 crystals, our DFT code's and VASP's mean charges of an element differed by 0.01 e in the median, and by about 0.3 e at most, in perchlorates, where our DFT code's match a calculation with all the electrons."}, "notes": ["Sites are numbered by element in the order of the structure's list, and are given only where an element's atoms differ by 0.05 e or more.", "A Bader charge is not an oxidation state: in a salt it's usually smaller, and in an alloy it also counts how the atoms share the space.", "Our own script averages the atoms' charges, and gives any maximum of the density on a bond between two like atoms of a non-metal or metalloid to those atoms.", "The values leave out spin–orbit coupling.", "The remaining notes are on the crystal's structure and ground state.", "With spin–orbit coupling a gap in r²SCAN is usually too narrow, so it needn't be nearer the real one than the gap without."], "caution": "The crystal's structure or ground state is in some doubt; see the notes after the results.", "structure": {"cell": {"a": 5.708, "b": 11.815, "c": 8.127, "beta": 109.83}, "sites": [["Ca", "4e", 0.0469, 0.0898, 0.1883], ["Bi", "4e", 0.4597, 0.0917, 0.8295], ["V", "4e", 0.3296, 0.6449, 0.0231], ["O", "4e", 0.1863, 0.7267, 0.5012], ["O", "4e", 0.2548, 0.5595, 0.1745], ["O", "4e", 0.2738, 0.0232, 0.0139], ["O", "4e", 0.2574, 0.5759, 0.8257], ["O", "4e", 0.3657, 0.1764, 0.405]], "relaxed_in": "r²SCAN", "starting_structure": "a calculated one from the Alexandria database"}, "values": {"mean_charges_e": {"Ca": 1.64, "Bi": 1.96, "V": 2.25, "O": -1.17}, "charges_of_unlike_sites_e": {"O1": -1.13, "O2": -1.19, "O3": -1.29, "O4": -1.15, "O5": -1.1}, "mean_basin_volumes_Å3": {"Ca": 12.4, "Bi": 21.6, "V": 7.7, "O": 17.5}}, "ground_state": {"method": "r²SCAN", "program": "our DFT code", "energy_above_hull_meV_per_atom": 28, "magnetic_order": "none"}, "notes_on_the_results": {"notes": ["The remaining notes are on the crystal's structure and ground state.", "The crystal lies 28 meV per atom above another structure of this formula, a measured one (COD 2002619) in space group Pbca.", "The ground state's band edges weren't searched for again with spin–orbit coupling, so its gap with that may be too wide.", "Without spin–orbit coupling, a wide gap in r²SCAN of an oxide of Bi is typically within about 10% of the measured edge of absorption."]}, "run_times": {"this_property": ["Our DFT code, r²SCAN single point with Bader charges (32 atoms, 90 k-points): 29 s on 16 vCPUs (AMD EPYC)."]}}